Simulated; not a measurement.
{"formula": "Hf5TaN6", "space_group": "C2/m", "property": "orbital make-up of the electronic states", "method": {"name": "r²SCAN, with Löwdin's projections of the states", "program": "our DFT code", "known_error": "In our tests on 61 crystals, our DFT code and VASP agreed within 0.05 eV on a centre and 1 point on a share nine times in ten, but another choice of orbitals often changes a share by 10 to 60% of itself, and typically moves a centre by 0.1 eV, or by 0.3 for an early metal's d and 0.7 for a metal's p."}, "notes": ["Our DFT code projects the states on free atoms' orbitals, made orthogonal by Löwdin's method, and our own script averages over energy, so counts and shares are approximate.", "A shell's centre is the mean energy of the middle 80% of its filled states, over all its element's atoms, and its marks are the means around their 10% and 90% points. Its count includes its share of the bonds, so a formally empty shell has one too.", "What a shell has below the lowest energy that is counted, as in the 2s bands of N, O and F, is left out, so its count can be short.", "Energies are from the Fermi level, and states are counted down to −12 eV. A shell may have gaps between its marks, so its centre is a mean and needn't be a level. Weight in a distant band can pull a mark far out, and the centre too.", "Densities of states are of both spins, and are converged to about 5%, except beside narrow peaks and in dips. Those at the Fermi level are averaged over about 0.1 eV, so beside a steep edge they take in its tail.", "The rest of the states lies in shells that aren't named, such as most elements' outer s, or in no orbital, as between the atoms. Most metals' empty p shells aren't projected on, so their neighbours' counts and shares take in part of that weight.", "These states are calculated without spin–orbit coupling, which would split Hf 5d and Ta 5d."], "values": {"filled_shells": {"Hf 5d": {"electrons_per_atom": 2.4, "centre_eV": -5.02, "lower_mark_eV": -7.9, "upper_mark_eV": -0.7}, "Ta 5d": {"electrons_per_atom": 3.5, "centre_eV": -3.86, "lower_mark_eV": -7.4, "upper_mark_eV": -0.4}, "N 2p": {"electrons_per_atom": 4.1, "centre_eV": -6.13, "lower_mark_eV": -7.9, "upper_mark_eV": -4.0}}, "states_at_the_fermi_level_per_eV_per_atom": 0.31, "mean_states_per_eV_per_atom_in_ranges_from_the_fermi_level": {"−1.5 to 0 eV": 0.25, "−0.3 to 0 eV": 0.28, "0 to 0.3 eV": 0.32, "0 to 1.5 eV": 0.34}, "shares_at_the_fermi_level_percent": {"Hf 5d": 59, "Ta 5d": 19, "N 2p": 17, "the rest": 5}, "states_at_the_fermi_level_per_eV_per_atom_of_its_element": {"Hf 5d": 0.44, "Ta 5d": 0.7, "N 2p": 0.11}}, "structure": {"cell": {"a": 5.521, "b": 9.557, "c": 5.503, "beta": 109.32}, "sites": [["Hf", "2a", 0, 0, 0], ["Hf", "4g", 0, 0.3369, 0], ["Hf", "4h", 0, 0.1662, 0.5], ["Ta", "2d", 0, 0.5, 0.5], ["N", "4i", 0.2461, 0, 0.7506], ["N", "8j", 0.2472, 0.1689, 0.248]], "relaxed_in": "r²SCAN", "starting_structure": "a calculated one from the Alexandria database"}, "ground_state": {"method": "r²SCAN", "program": "our DFT code", "energy_above_hull_meV_per_atom": 88, "magnetic_order": "none"}, "notes_on_the_results": {"notes": ["Within 1.5 eV of the Fermi level the density of states, per eV and atom and averaged over about 0.1 eV, is highest (0.38) at +1.45 eV. Within 1.5 eV of the Fermi level it is lowest (0.20) at the lower end of that range."]}, "run_times": {"this_property": ["Our DFT code, r²SCAN single point with density of states (12 atoms, 448 k-points, 2,548-point k-mesh for the density of states): 67 s on 16 vCPUs (AMD EPYC)."]}}